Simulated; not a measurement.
{"material": "amorphous AlN", "defect": "F in place of N", "method": "These results are calculated by density functional theory, in the hybrid HSE06 unless a key names another functional. The film is modelled by 6 periodic cells, with no surface, which were chosen from 12 for a low energy and a wide gap. First the learned potential PET-MAD-S 1.6 quenched them from the melt at about 100 K/ps, with springs to keep hot anions from pairing. r²SCAN then aged each by keeping whichever of over 100 local disturbances lowered it, and r²SCAN+rVV10 relaxed it to zero stress. Plain r²SCAN then relaxed its atoms once more. Each site is a random N atom of a cell. The film only relaxes about the defect, and isn't melted or annealed with it, so an impurity that was there during growth may be bonded otherwise. Our plane-wave PAW DFT code relaxed each charge at fixed volume and spin, first in r²SCAN (500 eV) from distorted starts and from the neighbouring charges' structures, and then in HSE06 (450 eV) from the best of those, at the k-point (¼, ¼, ¼), with Γ too for the band edges. Spin–orbit coupling and zero-point motion are left out. Charged cells have Kumagai and Oba's correction, and vertical levels that of Gake et al., both in our own code, with the film's dielectric constants from perturbation theory in r²SCAN, at Γ in one to three of its cells.", "known_error": "In our tests, mostly on vacancies, H and main-group guests in oxides and nitrides, a site's thermodynamic level in HSE06 moved by 0.05 eV in VASP at the same structures (root mean square), by 0.2 in a cell four times as large, and by 0.2 with 60% more starts, which moved a mean of six sites by 0.1. Most hardly moved, and a few by 1 eV or more. Those starts moved HSE06's vertical levels by 0.4 eV, and formation energies in both HSE06 and r²SCAN by 0.2, apart from two sites in Si₃N₄. Where we compared them, HSE06's gaps of such cells lay from about 1.5 eV under measured ones (SiO₂ and AlN) to about 1 over (Nb₂O₅), so whether a level near an edge is in a real film's gap isn't settled.", "check_against_measurements": "We found no measured level of an identified defect in an amorphous nitride. In HSE06, eleven vertical levels in amorphous oxides were 0.9 eV from measured absorption, photoemission and detrapping energies (root mean square), which misses our bar of 0.6, though an absorption also has the attraction that these leave out. The error in a change was 1.2 eV, against 2.1 for predicting none. HSE06's thermodynamic levels in two silicate glasses failed against redox potentials in melts: under 80% of pairs were in order, and changes were worse than predicting none. A melt compensates each charge and these cells don't, and the errors follow the defect's charge, by about 1 eV for each unit.", "definitions": "A level is the Fermi level at which two relaxed charges are equal in energy, whatever barrier lies between them. A vertical level keeps the atoms of its first charge, and has no attraction between electron and hole. Each method's edges are its own highest filled and lowest empty levels of the same cell with nothing added. They can be tail states, and they and the film's own traps can lie on the miscoordinated atoms that a fast quench leaves. U is the level at which a charge gains an electron less that at which it loses one. It is given only at sites where every carrier is on or beside the defect, so its mean needn't be the difference of the mean levels. A carrier counts as spread if under about half of it lies in a sphere of 15 atoms' volume. So small a cell can't hold a shallow, hydrogen-like state. A state with no unpaired electron is spin-restricted. Each method has its own state of each charge, which is the lowest that it found, except that one with a spread carrier has to be 0.7 eV lower to count, and one with a carrier trapped elsewhere 0.5 eV. Charges that weren't tried can be lower, as the film itself can trap further carriers. A bond is any contact within 0.45 Å of the covalent radii's sum that no third atom bridges at over 80°. Formation energies have the Fermi level at the method's own valence edge, and exchange atoms with F₂ molecules and N₂ molecules. They leave out what the glass itself gained, where undoing the defect shows a gain. An atom's spin or share is that in its Voronoi cell.", "charges_tried": ["+2", "+1", "0", "−1"], "site": "1 of 6", "place_angstrom": [8.68, 2.14, 4.41], "bonds_of_the_N_that_was_there_in_r2scan": "Al at 1.88, Al at 1.90, Al at 1.92, Al at 1.96 Å", "the_host_cells_atoms_by_number_of_bonds_in_r2scan": {"Al": {"3": 3, "4": 49, "5": 2}, "N": {"3": 2, "4": 51, "5": 1}}, "structure_before_relaxing_made_from_the_r2scan_host": {"lattice_angstrom": [[10.972, -0.127, -0.09], [-0.129, 10.337, -0.141], [-0.092, -0.14, 10.443]], "positions_angstrom": {"Al1": [5.47, 5.63, 4.34], "Al2": [7.01, 1.34, 4.86], "Al3": [6.74, 2.03, 1.72], "Al4": [10.19, 6.32, 4.29], "Al5": [3.84, 8.6, 9.27], "Al6": [10.75, 4.83, 9.37], "Al7": [0.8, 8.57, 9.4], "Al8": [9.38, 4.44, 1.67], "Al9": [1.65, 6.93, 5.14], "Al10": [2.84, 5.23, 2.66], "Al11": [7.05, 6.81, 0.55], "Al12": [7.99, 4.62, 7.83], "Al13": [0.64, 9.15, 3.95], "Al14": [5.4, 4.92, 1.94], "Al15": [9.89, 7.21, 7.39], "Al16": [7.62, 1.52, 7.86], "Al17": [5.3, 0.27, 7.46], "Al18": [8.82, 9.22, 3.79], "Al19": [3.38, 9.88, 4.87], "Al20": [5.1, 5.78, 8.97], "Al21": [0.51, 3.76, 3.93], "Al22": [2.85, 6.71, 0.05], "Al23": [0.71, 2.56, 0.64], "Al24": [5.67, 0.58, 10.02], "Al25": [2.01, 1.23, 3.03], "Al26": [10.78, 9.93, 0.9], "Al27": [3.81, 2.55, 0.87], "Al28": [4.61, 7.52, 6.63], "Al29": [10.83, 4.55, 6.49], "Al30": [7.0, 8.49, 8.48], "Al31": [8.34, 4.03, 4.35], "Al32": [1.98, 2.13, 6.27], "Al33": [9.34, 7.15, -0.18], "Al34": [4.79, 7.89, 2.25], "Al35": [5.08, 0.34, 2.57], "Al36": [6.36, 3.67, 9.68], "Al37": [7.57, 9.3, 1.2], "Al38": [2.52, 3.76, 8.76], "Al39": [2.58, 9.75, 1.14], "Al40": [0.64, 7.19, 1.79], "Al41": [4.37, 2.76, 3.86], "Al42": [7.81, 6.54, 2.83], "Al43": [3.14, 4.66, 5.68], "Al44": [10.6, 0.41, 8.47], "Al45": [9.1, 2.41, 10.29], "Al46": [0.74, 9.64, 6.51], "Al47": [8.67, 9.6, 6.28], "Al48": [2.26, 6.15, 7.94], "Al49": [7.73, 6.75, 5.73], "Al50": [2.4, 0.83, 9.16], "Al51": [5.85, 8.85, 4.79], "Al52": [9.99, 1.54, 5.62], "Al53": [9.47, 1.6, 2.7], "Al54": [5.18, 3.38, 6.76], "N55": [8.71, 6.1, 1.23], "N56": [3.77, 8.3, 0.71], "N57": [3.51, 0.99, 1.84], "N58": [4.13, 0.13, 9.01], "N59": [1.88, 8.89, 5.3], "N60": [8.19, 7.98, 7.05], "N61": [5.94, 7.04, 5.39], "N62": [6.19, 1.79, 6.59], "N63": [10.28, 0.98, 10.23], "N64": [6.8, 0.02, 8.61], "N65": [6.06, 4.54, 7.99], "N66": [1.33, 0.89, 7.56], "N67": [0.32, 3.02, 5.7], "N68": [9.24, 0.91, 7.22], "N69": [8.5, 4.9, 6.07], "N70": [7.76, 8.08, 10.09], "N71": [6.0, 5.39, 0.2], "N72": [1.4, 10.07, 10.19], "N73": [8.68, 7.36, 4.2], "N74": [1.93, 4.93, 4.28], "N75": [0.96, 4.72, 8.14], "N76": [0.52, 7.38, 3.55], "N77": [1.17, 9.91, 2.4], "N78": [2.24, 7.64, 8.94], "N79": [10.5, 3.85, 0.26], "N80": [7.4, 9.87, 4.85], "N81": [2.93, 1.44, 4.68], "N82": [0.0, 6.48, 6.11], "N83": [4.41, 6.22, 2.89], "N84": [2.27, 2.5, 10.09], "N85": [6.92, 4.95, 3.31], "N86": [10.84, 8.04, 0.34], "N87": [3.38, 5.31, 9.24], "N88": [8.44, 2.71, 1.56], "N89": [4.63, 9.35, 6.15], "N90": [3.94, 3.73, 2.26], "N91": [9.92, 4.64, 3.47], "N92": [5.26, 7.59, 8.43], "N93": [9.4, 5.9, 8.72], "N94": [4.79, 4.11, 5.09], "N95": [5.9, 1.79, 3.42], "N96": [3.23, 3.27, 7.09], "N97": [8.01, 3.02, 8.94], "N98": [3.1, 6.41, 6.32], "N99": [10.26, 9.9, 5.0], "N100": [9.12, 10.03, 2.12], "N101": [0.51, 2.34, 2.6], "N102": [4.54, 9.26, 3.49], "N103": [6.39, 0.22, 1.23], "N104": [1.79, 5.93, 1.28], "N105": [6.67, 7.82, 2.07], "N106": [5.6, 2.51, 0.18], "N107": [10.71, 8.84, 7.85], "F108": [8.68, 2.14, 4.41]}}, "gap_in_hse06_ev": 3.72, "gap_in_r2scan_ev": 2.96, "levels": [{"charges": "+2/+1", "above_valence_edge_in_hse06_ev": 2.7, "below_conduction_edge_in_hse06_ev": 1.03, "above_valence_edge_in_r2scan_ev": 2.0, "notes_on_hse06": ["Here a carrier lies mainly on the film's atoms beyond the defect's first neighbours at charge +1, in a trap that the film has anyway or that the defect made."]}, {"charges": "+1/0", "above_valence_edge_in_hse06_ev": 2.22, "below_conduction_edge_in_hse06_ev": 1.51, "above_valence_edge_in_r2scan_ev": 1.64, "notes_on_hse06": ["Here a carrier lies mainly on the film's atoms beyond the defect's first neighbours at charge +1 and 0, in a trap that the film has anyway or that the defect made."]}, {"charges": "0/−1", "above_valence_edge_in_hse06_ev": 3.24, "below_conduction_edge_in_hse06_ev": 0.49, "above_valence_edge_in_r2scan_ev": 2.59, "notes_on_hse06": ["Here a carrier lies mainly on the film's atoms beyond the defect's first neighbours at charge 0 and −1, in a trap that the film has anyway or that the defect made."]}, {"charges": "+2/0", "above_valence_edge_in_hse06_ev": 2.46, "below_conduction_edge_in_hse06_ev": 1.27, "above_valence_edge_in_r2scan_ev": 1.82, "notes_on_hse06": ["Here a carrier lies mainly on the film's atoms beyond the defect's first neighbours at charge 0, in a trap that the film has anyway or that the defect made."]}], "states_in_hse06": [{"charge": "+2", "unpaired_electrons": 0, "lowest_of_the_charges_tried_at_fermi_levels": "below 2.46 eV", "formation_energy_in_hse06_ev": -5.5, "formation_energy_in_r2scan_ev": -4.14, "correction_included_in_hse06_ev": 0.6, "bonds_of_the_added_F": "Al at 1.80, Al at 1.82 Å", "unpaired_electrons_tried_in_either_method": [0], "starts": {"HSE06": 1, "r²SCAN": 8}, "largest_force_ev_per_angstrom": 0.014, "relaxed_positions_of_atoms_that_moved_over_0.15_angstrom": {"Al2": [6.81, 1.35, 4.96], "Al26": [10.86, 9.74, 0.93], "Al29": [10.99, 4.54, 6.48], "Al31": [8.21, 4.25, 4.41], "Al44": [10.57, 0.25, 8.69], "Al46": [0.76, 9.49, 6.56], "Al52": [10.54, 1.29, 6.15], "Al53": [9.77, 1.42, 2.02], "N63": [10.23, 1.0, 10.45], "N66": [1.2, 0.89, 7.46], "N68": [9.27, 0.85, 7.39], "N69": [8.37, 5.04, 6.07], "F108": [8.23, 2.48, 4.75]}}, {"charge": "+1", "unpaired_electrons": 1, "carriers": "some trapped elsewhere in the film", "formation_energy_in_hse06_ev": -2.8, "formation_energy_in_r2scan_ev": -2.14, "correction_included_in_hse06_ev": 0.21, "bonds_of_the_added_F": "Al at 1.79, Al at 1.82 Å", "atoms_with_most_spin": [{"atom": "Al53", "spin": 0.33, "from_the_added_atom_angstrom": 3.1, "bonds": "N at 1.91, N at 1.93, N at 2.00 Å"}, {"atom": "Al52", "spin": 0.23, "from_the_added_atom_angstrom": 2.5, "bonds": "N at 1.86, N at 1.89, N at 1.97 Å"}], "other_minima": [{"uncorrected_energy_over_this_in_hse06_ev": 0.09, "unpaired_electrons": 1}, {"uncorrected_energy_over_this_in_hse06_ev": 0.23, "unpaired_electrons": 1}], "unpaired_electrons_tried_in_either_method": [1], "starts": {"HSE06": 3, "r²SCAN": 14}, "largest_force_ev_per_angstrom": 0.004, "relaxed_positions_of_atoms_that_moved_over_0.15_angstrom": {"Al2": [6.76, 1.33, 4.99], "Al31": [8.19, 4.29, 4.42], "Al52": [10.16, 1.39, 5.58], "Al53": [9.72, 1.48, 2.54], "N69": [8.37, 5.06, 6.09], "F108": [8.09, 2.56, 4.89]}}, {"charge": "0", "unpaired_electrons": 0, "carriers": "some trapped elsewhere in the film", "lowest_of_the_charges_tried_at_fermi_levels": "above 2.46 eV and below 3.24 eV", "formation_energy_in_hse06_ev": -0.58, "formation_energy_in_r2scan_ev": -0.5, "bonds_of_the_added_F": "Al at 1.75, Al at 1.79 Å", "shortest_new_or_shortened_unbridged_contacts_between_the_films_cations": ["Al52–Al53 at 2.67 Å"], "trapped_pairs": [{"what": "a pair of electrons", "mainly_on": [{"atom": "Al53", "share": 0.27, "from_the_added_atom_angstrom": 3.1, "bonds": "N at 1.97, N at 2.00, N at 2.10, Al at 2.67 Å"}, {"atom": "Al52", "share": 0.23, "from_the_added_atom_angstrom": 2.5, "bonds": "N at 1.92, N at 1.97, N at 2.05, Al at 2.67 Å"}]}], "other_minima": [{"uncorrected_energy_over_this_in_hse06_ev": 0.78, "unpaired_electrons": 2}], "unpaired_electrons_tried_in_either_method": [0, 2], "starts": {"HSE06": 2, "r²SCAN": 24}, "largest_force_ev_per_angstrom": 0.02, "relaxed_positions_of_atoms_that_moved_over_0.15_angstrom": {"Al2": [6.76, 1.33, 4.99], "Al29": [11.04, 4.52, 6.48], "Al31": [8.18, 4.33, 4.43], "Al52": [10.08, 1.42, 5.37], "Al53": [9.67, 1.51, 2.74], "N62": [6.08, 1.77, 6.69], "N69": [8.35, 5.12, 6.09], "N99": [10.29, 9.74, 5.04], "N101": [0.64, 2.4, 2.51], "F108": [7.91, 2.7, 5.01]}}, {"charge": "−1", "unpaired_electrons": 1, "carriers": "some trapped elsewhere in the film", "lowest_of_the_charges_tried_at_fermi_levels": "above 3.24 eV", "formation_energy_in_hse06_ev": 2.65, "formation_energy_in_r2scan_ev": 2.09, "correction_included_in_hse06_ev": 0.19, "bonds_of_the_added_F": "Al at 1.75, Al at 1.79 Å", "shortest_new_or_shortened_unbridged_contacts_between_the_films_cations": ["Al52–Al53 at 2.66 Å"], "atoms_with_most_spin": [{"atom": "Al29", "spin": 0.32, "from_the_added_atom_angstrom": 3.8, "bonds": "N at 1.88, N at 1.92, N at 1.93 Å"}, {"atom": "Al6", "spin": 0.15, "from_the_added_atom_angstrom": 5.3, "bonds": "N at 1.79, N at 1.81, N at 1.84 Å"}, {"atom": "Al12", "spin": 0.11, "from_the_added_atom_angstrom": 3.4, "bonds": "N at 1.84, N at 2.00, N at 2.03, N at 2.06 Å"}], "trapped_pairs": [{"what": "a pair of electrons", "mainly_on": [{"atom": "Al53", "share": 0.27, "from_the_added_atom_angstrom": 3.1, "bonds": "N at 1.96, N at 2.00, N at 2.10, Al at 2.66 Å"}, {"atom": "Al52", "share": 0.23, "from_the_added_atom_angstrom": 2.6, "bonds": "N at 1.91, N at 1.98, N at 2.05, Al at 2.66 Å"}]}], "unpaired_electrons_tried_in_either_method": [1], "starts": {"HSE06": 3, "r²SCAN": 19}, "largest_force_ev_per_angstrom": 0.009, "relaxed_positions_of_atoms_that_moved_over_0.15_angstrom": {"Al2": [6.76, 1.33, 4.99], "Al6": [10.56, 4.65, 9.16], "Al29": [10.91, 4.4, 6.59], "Al31": [8.15, 4.33, 4.4], "Al49": [7.63, 6.88, 5.73], "Al52": [10.1, 1.42, 5.37], "Al53": [9.68, 1.51, 2.74], "N69": [8.2, 5.16, 6.02], "N99": [10.28, 9.74, 5.04], "N101": [0.64, 2.41, 2.51], "F108": [7.91, 2.7, 5.0]}}]}